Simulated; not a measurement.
{"formula": "Ba2Mg5In5", "space_group": "Pmmm", "property": "orbital make-up of the electronic states", "method": {"name": "r²SCAN, with Löwdin's projections of the states", "program": "our DFT code", "known_error": "In our tests on 61 crystals, our DFT code and VASP agreed within 0.05 eV on a centre and 1 point on a share nine times in ten, but another choice of orbitals often changes a share by 10 to 60% of itself, and typically moves a centre by 0.1 eV, or by 0.3 for an early metal's d and 0.7 for a metal's p."}, "notes": ["Our DFT code projects the states on free atoms' orbitals, made orthogonal by Löwdin's method, and our own script averages over energy, so counts and shares are approximate.", "A shell's centre is the mean energy of the middle 80% of its filled states, over all its element's atoms, and its marks are the means around their 10% and 90% points. Its count includes its share of the bonds, so a formally empty shell has one too.", "Energies are from the Fermi level, and states are counted down to −17 eV. A shell may have gaps between its marks, so its centre is a mean and needn't be a level. Weight in a distant band can pull a mark far out, and the centre too.", "Densities of states are of both spins, and are converged to about 5%, except beside narrow peaks and in dips. Those at the Fermi level are averaged over about 0.1 eV, so beside a steep edge they take in its tail.", "The rest of the states lies in shells that aren't named, such as most elements' outer s, or in no orbital, as between the atoms. Most metals' empty p shells aren't projected on, so their neighbours' counts and shares take in part of that weight.", "The empty d shell of Ba is projected on for the shares, and not for the counts.", "The d shell of Ba is wide enough to take in part of the neighbours' states, so its weight at the Fermi level can be too high.", "These states are calculated without spin–orbit coupling, which would split Ba 5p and In 5p."], "values": {"filled_shells": {"Ba 5p": {"electrons_per_atom": 6.0, "centre_eV": -14.03, "lower_mark_eV": -14.1, "upper_mark_eV": -13.9}, "In 5s": {"electrons_per_atom": 1.5, "centre_eV": -5.37, "lower_mark_eV": -7.6, "upper_mark_eV": -1.5}, "In 5p": {"electrons_per_atom": 2.8, "centre_eV": -2.37, "lower_mark_eV": -5.9, "upper_mark_eV": -0.5}}, "states_at_the_fermi_level_per_eV_per_atom": 0.42, "mean_states_per_eV_per_atom_in_ranges_from_the_fermi_level": {"−1.5 to 0 eV": 0.49, "−0.3 to 0 eV": 0.46, "0 to 0.3 eV": 0.46, "0 to 1.5 eV": 0.48}, "shares_at_the_fermi_level_percent": {"In 5p": 46, "Ba 5d": 26, "In 5s": 8, "the rest": 20}, "states_at_the_fermi_level_per_eV_per_atom_of_its_element": {"Ba 5d": 0.65, "In 5s": 0.079, "In 5p": 0.47}}, "structure": {"cell": {"a": 4.781, "b": 6.379, "c": 11.262}, "sites": [["Ba", "1a", 0, 0, 0], ["Ba", "1g", 0, 0.5, 0.5], ["Mg", "1d", 0.5, 0, 0.5], ["Mg", "4v", 0.5, 0.2483, 0.2488], ["In", "1f", 0.5, 0.5, 0], ["In", "2q", 0, 0, 0.331], ["In", "2r", 0, 0.5, 0.1764]], "relaxed_in": "r²SCAN", "starting_structure": "a calculated one from the Alexandria database"}, "ground_state": {"method": "r²SCAN", "program": "our DFT code", "energy_above_hull_meV_per_atom": 91, "magnetic_order": "none"}, "notes_on_the_results": {"notes": ["Within 1.5 eV of the Fermi level the density of states, per eV and atom and averaged over about 0.1 eV, is highest (0.62) at −0.55 eV. Within 1.5 eV of the Fermi level it is lowest (0.42) at the Fermi level."]}, "run_times": {"this_property": ["Our DFT code, r²SCAN single point with density of states, 2 runs (12 atoms, 192 k-points, 924-point k-mesh for the density of states): 52 to 58 s each on 16 vCPUs (Intel Xeon).", "Of these, the runs added for the analysis of the shells (methods run: r²SCAN) used 14 vCPU-minutes.", "Of these, the runs added for the analysis of the Fermi level (methods run: r²SCAN) used 15 vCPU-minutes.", "A calculation may also rest on runs that weren't added for it."]}}